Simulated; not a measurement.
{"formula": "AgHg2GaS4", "space_group": "I-42m", "property": "point defect", "of": {"defect": "Nd on Hg's site"}, "method": {"name": "r²SCAN supercell at one k-point, searched from several starting structures in PBEsol, corrected for its size, and set against HSE06's band edges, with the 4f electrons of Nd held in the core, as many as Nd³⁺ has", "program": "VASP 6.6.1, with our DFT code for the band edges and the permittivity, and pydefect 0.10.1 for the correction", "known_error": "This sort of defect wasn't checked systematically, but donors' levels deeper than 0.1 eV were 0.4 eV from measured ones on average, and anion vacancies' 0.6 eV; any level at which the 4f shell of Nd gains or loses an electron is missing, and so is any charge that needs one; formation energies were 0.5 eV off for Schottky and Frenkel pairs, nearly all in halides, and a like calculation of neutral oxygen vacancies was 0.8 eV off."}, "notes": ["Charges from +1 to −1 were calculated, in a supercell of 48 atoms whose images lie 10.8 Å apart. There, at one mean-value k-point, away from Γ, VASP relaxed nine defect structures with PBEsol, and then, with r²SCAN, the best at each charge that the defect held. A relaxation stops, often at its first step in the second functional, once it is predicted to gain under 4 meV more in the first or 8 meV in the second, and that gain is counted. One that runs out of steps may have up to 50 meV left. The size correction (after Kumagai and Oba) uses a static permittivity of 13.5 to 19.1 by axis, from our DFT code's perturbation theory with r²SCAN. That functional gives this crystal a direct gap of only 0.53 eV, so the permittivity is a rough one, from a coarse k-mesh that avoids the points of high symmetry.", "Only the nearest neighbours are listed, so longer bonds may be left out.", "The remaining notes are on the crystal's structure and ground state.", "r²SCAN puts Cu's and Ag's filled d levels too high, so such a compound's gap is typically 0.6 to 1.1 eV too narrow, and can close."], "caution": "Some of these results are doubtful; see the notes after them.", "values": {"host_band_gap_eV": 1.19, "stable_charges": [1, 0], "transition_levels": [{"charges": "+1/0", "above_valence_band_eV": 1.18, "below_conduction_band_eV": 0.01, "kind": "shallow donor"}], "formation_energy_with_fermi_level_at_valence_band_top_eV": {"+1": 0.04, "0": 1.22}, "formation_energy_with_fermi_level_in_mid_gap_eV": 0.63, "growth_for_these_energies": {"favours_the_defect": "most", "chemical_potentials_from_elements_at_0_K_eV": {"Nd": -5.25, "Hg": 0.0}, "in_equilibrium_with": ["the phases into which the crystal would decompose, in its place", "elemental Hg", "solid HgS from the Materials Project", "solid Nd₂S₃ from the Materials Project"]}}, "structure": {"cell": {"a": 5.841, "c": 11.124}, "sites": [["Ag", "2a", 0, 0, 0], ["Hg", "4d", 0, 0.5, 0.25], ["Ga", "2b", 0, 0, 0.5], ["S", "8i", 0.2304, 0.2304, 0.3856]], "relaxed_in": "r²SCAN", "starting_structure": "a calculated one, made by putting other elements into a structure from the Materials Project or the Crystallography Open Database and relaxing it with the learned potential PET-OMat"}, "ground_state": {"method": "r²SCAN", "program": "our DFT code", "energy_above_hull_meV_per_atom": 18, "magnetic_order": "none"}, "notes_on_the_results": {"notes": ["Aligned by the mean electrostatic potential, HSE06's valence-band top lies 0.43 eV below r²SCAN's, and its conduction-band bottom 0.24 eV above r²SCAN's, whose gap is 0.52 eV with the supercell's settings. These values leave out spin–orbit coupling, which hardly changes the ground state's gap. Unless it is said below, a deep level stays put while those edges move, so its depth changes by that edge's shift.", "The level (+1/0) is shallow: no deeper state of its electron was found by a search that began in PBEsol, and a hydrogen-like model with a calculated band mass of 0.11 free-electron masses binds it by under 0.01 eV.", "At a charge of +1, it has 4 S at 2.70 Å, where Hg had 4 S at 2.56 Å.", "These energies put the crystal 18 meV per atom above its competing phases of other formulas, which is within the functional's error, so it is taken as level with them, which narrows the chemical potentials' range or fixes them.", "The 4f electrons of Nd are held in the core, so any band edge, level or trapping that they would bring is left out. At a charge of −1 the extra electrons spread widely from each of the search's usual starting structures that settled in PBEsol, whose conduction band lies too low. So three distorted starting structures were relaxed again at a k-point where that band lies 0.64 eV higher. The lowest structure that kept those electrons localised was relaxed in r²SCAN at the usual k-point, and kept them there too.", "With the Fermi level at the valence-band top, the formation energy is 3.81 eV at a charge of −1. By these runs that charge is never stable, and in a larger cell the defect may not keep it."]}, "run_times": {"this_property": ["Our DFT code, HSE06 single point with band energies (8 atoms, 75 k-points, bands at 1 k-point): 32 s on 16 vCPUs (AMD EPYC).", "Our DFT code, r²SCAN single point with band energies (8 atoms, 5×5×5 k-mesh, bands at 4 k-points): 8 s on 4 vCPUs (AMD EPYC).", "Our DFT code, r²SCAN DFPT permittivity and Born charges with their ground state (8 atoms, 75 k-points): 8.0 min on 4 vCPUs (AMD EPYC).", "Our DFT code, r²SCAN DFPT Γ-point phonons with their ground state (8 atoms, 75 k-points): 7.8 min on 16 vCPUs (AMD EPYC).", "pydefect, finite-size charge corrections, 9 runs: 2 s each on 4 vCPUs (Intel Xeon), summing to 18 s.", "Its runs, timed or not, include those on the perfect crystal, and any on an element, but not those behind its hull of competing phases."]}}